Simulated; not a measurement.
{"formula": "K2BaI4", "space_group": "C2/m", "property": "orbital make-up of the electronic states", "method": {"name": "r²SCAN+rVV10, with Löwdin's projections of the states", "program": "our DFT code", "known_error": "In our tests on 61 crystals, our DFT code and VASP agreed within 0.05 eV on a centre and 1 point on a share nine times in ten, but another choice of orbitals often changes a share by 10 to 60% of itself, and typically moves a centre by 0.1 eV, or by 0.3 for an early metal's d and 0.7 for a metal's p."}, "notes": ["Our DFT code projects the states on free atoms' orbitals, made orthogonal by Löwdin's method, and our own script averages over energy, so counts and shares are approximate.", "A shell's centre is the mean energy of the middle 80% of its filled states, over all its element's atoms, and its marks are the means around their 10% and 90% points. Its count includes its share of the bonds, so a formally empty shell has one too.", "Energies are from the valence-band top, and states are counted down to −17 eV. A shell may have gaps between its marks, so its centre is a mean and needn't be a level. Weight in a distant band can pull a mark far out, and the centre too.", "The shares of the highest filled and the lowest empty state are means over any states that are degenerate with them. Those within 0.3 eV can differ, since a flatter band nearby can outweigh that state.", "The rest of the states lies in shells that aren't named, such as most elements' outer s, or in no orbital, as between the atoms. Most metals' empty p shells aren't projected on, so their neighbours' counts and shares take in part of that weight.", "The empty d shell of Ba is projected on for the shares, and not for the counts.", "The d shell of Ba is wide enough to take in part of the neighbours' states, so its weight in the filled states can be too high.", "These states are calculated without spin–orbit coupling, which would split Ba 5p and I 5p.", "The remaining notes are on the crystal's structure and ground state.", "The gap of a halide in r²SCAN+rVV10 is typically 25 to 35% too narrow, by our tests.", "With spin–orbit coupling a gap in r²SCAN+rVV10 is usually too narrow, so it needn't be nearer the real one than the gap without."], "structure": {"cell": {"a": 16.835, "b": 5.012, "c": 8.989, "beta": 115.5}, "sites": [["K", "4i", 0.2929, 0, 0.3101], ["Ba", "2a", 0, 0, 0], ["I", "4i", 0.1108, 0, 0.4139], ["I", "4i", 0.3533, 0, 0.9804]], "relaxed_in": "r²SCAN+rVV10", "starting_structure": "a calculated one from the Alexandria database"}, "values": {"filled_shells": {"K 3p": {"electrons_per_atom": 6.0, "centre_eV": -12.56, "lower_mark_eV": -12.6, "upper_mark_eV": -12.5}, "Ba 5p": {"electrons_per_atom": 6.0, "centre_eV": -12.12, "lower_mark_eV": -12.4, "upper_mark_eV": -11.1}, "I 5p": {"electrons_per_atom": 5.8, "centre_eV": -0.84, "lower_mark_eV": -1.6, "upper_mark_eV": -0.2}}, "shares_within_0.3_eV_of_the_valence_band_top_percent": {"I 5p": 97, "Ba 5d": 1, "the rest": 1}, "shares_within_0.3_eV_of_the_conduction_band_bottom_percent": {"Ba 5d": 81, "I 5p": 4, "the rest": 15}, "shares_of_the_highest_filled_state_percent": {"I 5p": 99, "the rest": 1}, "shares_of_the_lowest_empty_state_percent": {"Ba 5d": 80, "I 5p": 2, "the rest": 18}}, "ground_state": {"method": "r²SCAN+rVV10", "program": "our DFT code", "energy_above_hull_meV_per_atom": 78, "magnetic_order": "none"}, "notes_on_the_results": {"notes": ["The highest energy at which K 3p holds most of the states is −12.47 eV, and the next band begins 0.05 eV above that. The highest energy at which Ba 5p holds most of the states is −11.97 eV, and the next band begins 0.60 eV above that."]}, "run_times": {"this_property": ["Our DFT code, r²SCAN+rVV10 single point with density of states, 2 runs (7 atoms, 108 k-points, 1,008-point k-mesh for the density of states): 46 to 52 s each on 16 vCPUs (Intel Xeon).", "Of these, the runs added for the analysis of the shells (methods run: r²SCAN+rVV10) used 14 vCPU-minutes.", "Of these, the runs added for the analysis of the band edges (methods run: r²SCAN+rVV10) used 12 vCPU-minutes.", "A calculation may also rest on runs that weren't added for it."]}}